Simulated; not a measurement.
{"film": "amorphous In–Zn oxide (In:Zn = 1:1)", "defect": "one added H", "method": "Plane-wave PAW DFT in VASP 6.6.1, with the potentials In_d, Ga_d_GW, Zn, O and H, at 450 eV, in a periodic amorphous cell of about 72 metal atoms, made self-consistent at the one k-point (¼, ¼, ¼). Each run begins with a rough one in PBEsol, which in a charged cell gives a BRMIX warning, as it starts from neutral atoms. Every run is a single point at a structure that r²SCAN relaxed in our DFT code, in a cell that a learned potential had quenched. A defect's structure is a minimum from a search about one site. It needn't be the lowest there, nor its charge the stable one. The cell has one defect for about 100 O, and a uniform background cancels any charge. Its O are matched to the perfect film's by the least movement, which also names any vacant site, and a distance from the defect is from the nearest of that site and its H. r²SCAN and LAK are meta-GGAs, and HSE06 is a screened hybrid. A shift is a core electron's binding energy, as XPS sees it, less its element's mean in the perfect cell. An initial-state shift has no hole, and is that of the depth of r²SCAN's 1s level, for the metals too. A shift with the hole comes from the cost in total energy of taking an electron from one atom's O 1s, In 3d, Ga 2p or Zn 2p shell and out of the cell, while the valence electrons relax, without spin, and the atoms and the other core electrons are held. That cost less the 1s level's depth is set against its mean over eight O, or two atoms of that metal, drawn at random from the perfect cell, and the difference is added to the initial-state shift. A defect's cell is aligned with the perfect one on the levels of the half of the atoms that lie furthest from the defect. The atoms described are any hydroxyl's O, the nearest metal to any H on metal and, where electrons are trapped, the nearby metal or pair of metals whose spheres gain most s electrons in r²SCAN. Beside an H, those must also match the metals that hold the electrons in our DFT code. If that leaves no O or no metal, the most changed one is added, which is that within 4 Å whose 1s level the defect moves most, up or down. In, Ga and Zn count as bonded to O within 2.65, 2.35 and 2.5 Å, and to H within 2.45, 2.2 and 2.25, and H to O within 1.3.", "film's_making": "The film is modelled by 7 cubic, periodic and stoichiometric cells of 162 atoms, with no surface and no hydrogen of their own. A learned potential cooled each from a melt, at 10 K/ps from 1,900 to 700 K, at no pressure. 5 more of this film's cells were dropped for beginning to crystallise. r²SCAN relaxed the cells to zero pressure, though a cube keeps a shear stress of about 1 GPa, and aged them: it put a vacancy (neutral, and +2) or a proton at each O, or a hydride beside each metal atom, relaxed, undid that and relaxed again, and kept any form that was over 0.04 eV lower with no O–O or metal–metal bond. A wider search can still find lower ones. A sputtered or ALD film isn't made so, and its structure may differ.", "known_errors": "An initial-state shift can have the wrong sign beside a defect: in our first 450 or so defects, r²SCAN's hole added 0.4 to 1.0 eV at a hydroxyl, and took 0.3 to 1.0 eV from a metal with trapped electrons, 0.2 ± 0.1 from a hydride's metal and 0.1 ± 0.2 from an O beside a vacancy. Beside a charged defect that was alone, with no free carriers, the shifts would be roughly 0.2 eV higher for each positive charge and lower for each negative one, which can be 100% of them, and that isn't added. The few drawn atoms leave the zero of the shifts with a hole unsure by about 0.04 eV, or 8% of a shift of 0.5 eV. In five defects' cells, a cutoff of 600 eV or four k-points moved r²SCAN's shifts by at most 0.01 eV, or 2% of their mean size. Between gases, such shifts were within about 5% of those of PySCF with all electrons, though each metal had only two or three gases. No larger cell was tried, and no second code has repeated a film.", "lab_check": "Against hydroxyls' measured O 1s shifts in eight crystalline hydroxides and oxyhydroxides, r²SCAN's were 14% (0.16 eV) off on average, mostly too small, which passes our bar of 25%. LAK's and HSE06's were 12% off. In amorphous InGaZnO₄, ZnGa₂O₄ and ZnAl₂O₄, seven separations of O 1s from a metal's line, less the same in that metal's own oxide, were 92% (0.23 eV) off in r²SCAN, which misses that bar, though the sources themselves scatter by 0.1 to 0.3 eV. The shifts of metal–metal bonds in GaSe and InSe had the right sign and were 33% too small, but are too few for a test. No shift at a vacancy or a hydride was checked.", "series": "XPS shifts: added H atoms in amorphous In–Zn oxide (In:Zn = 1:1)", "cell": {"name": "cell 3, site 123", "atoms_with_no_defect": "In36 Zn36 O90", "side_Å": 12.68, "film's_density_g/cm³": 6.32}, "charge": "−1", "hydrogen_is": "H on metal", "atoms_within_4_Å_of_the_defect_or_described_below,_by_their_numbers_in_this_cell,_xyz_in_Å": "H 162: 0.00 0.00 0.00; Zn 51: -0.89 -1.22 0.67; Zn 38: -0.13 1.41 -1.13; O 133: -0.40 2.34 0.65; O 83: 0.99 0.17 -2.25; O 142: -0.25 -2.57 -0.75; O 122: -1.35 -0.25 2.40; In 28: 0.05 1.30 2.51; Zn 49: 2.63 0.15 -1.19; O 125: 0.76 -2.25 1.72; Zn 57: 1.60 -2.67 -0.01; In 16: 0.00 -1.63 -2.66; O 87: -2.11 1.72 -1.58; O 132: -3.03 -1.01 0.35; O 123: 2.66 1.96 -0.40; Zn 50: -2.49 2.53 0.11; O 82: 3.28 -0.58 1.60; In 15: -3.41 0.09 -1.42; O 91: 3.14 -1.79 -0.81; O 85: -2.23 -1.14 -2.81; O 118: 1.99 2.18 2.38; In 19: 1.44 3.46 0.72; O 126: 0.13 2.73 -2.66; Zn 63: -3.27 -0.24 2.15", "about_this_form": ["This form came from a search for H on metal, which usually isn't the lowest at this charge: in r²SCAN a hydroxyl beside a metal–metal bond is often lower."], "atoms": [{"line": "O 1s of atom 142", "is": "the most changed O within 4 Å", "neighbours_(and_how_many_O_each_metal_has)": "Zn at 1.93 Å (4 O), Zn at 1.99 Å (4 O), Zn at 2.06 Å (4 O), In at 2.15 Å (6 O)", "from_the_defect_Å": 2.69, "in_the_perfect_film": "Zn at 1.95 Å (4 O), Zn at 1.99 Å (4 O), Zn at 2.01 Å (4 O), In at 2.15 Å (6 O)", "moved_from_there_Å": 0.14, "initial-state_shift_in_r²SCAN_eV": 0.06, "of_which_the_change_from_the_perfect_film_eV": -0.34, "shift_with_the_hole_eV": {"r²SCAN": 0.0, "LAK": -0.03, "HSE06": -0.03}}, {"line": "Zn 2p of atom 51", "is": "the nearest metal to an H on metal", "neighbours": "O at 2.04, 2.06, 2.17 and 2.21 Å; H at 1.65 Å; nearest metal Zn at 2.96 Å", "from_the_defect_Å": 1.65, "in_the_perfect_film": "O at 1.95, 1.95, 2.10 and 2.16 Å; nearest metal Zn at 2.88 Å", "moved_from_there_Å": 0.3, "initial-state_shift_in_r²SCAN_eV": 0.25, "of_which_the_change_from_the_perfect_film_eV": -0.6, "shift_with_the_hole_eV": {"r²SCAN": -0.07, "LAK": -0.1, "HSE06": -0.08}}], "other_atoms_within_4_Å": {"columns": "the atom (and its neighbours), its distance from the defect in Å, its initial-state shift in r²SCAN, and the change in that from the perfect film, in eV", "rows": ["Zn 38 (4 O and 1 H, was 4 O) 1.81 -0.07 0.03", "O 133 (In2Zn2) 2.47 -0.18 -0.29", "O 83 (In2Zn2) 2.47 -0.25 -0.22", "O 122 (InZn3) 2.77 -0.22 -0.34", "In 28 (5 O) 2.83 0.02 -0.02", "Zn 49 (4 O) 2.89 -0.17 0.00", "O 125 (In2Zn2) 2.93 -0.02 -0.12", "Zn 57 (4 O) 3.11 0.14 -0.13", "In 16 (6 O) 3.12 -0.26 0.00", "O 87 (InZn3) 3.14 0.01 -0.13", "O 132 (InZn3) 3.22 0.04 -0.15", "O 123 (InZn3) 3.32 -0.12 0.04", "Zn 50 (4 O) 3.55 0.53 -0.12", "O 82 (In2Zn) 3.70 -0.84 -0.06", "In 15 (5 O) 3.70 -0.12 -0.10", "O 91 (InZn4) 3.71 -0.39 -0.02", "O 85 (In4) 3.77 0.06 -0.05", "O 118 (In2Zn2) 3.79 -0.06 -0.01", "In 19 (6 O) 3.81 -0.37 -0.05", "O 126 (In2Zn2) 3.82 -0.59 -0.16", "Zn 63 (4 O) 3.92 0.43 -0.11"]}, "initial-state_shifts_in_r²SCAN_of_the_cell's_90_O": {"mean_change_from_the_perfect_film_of_the_13_within_4_Å_eV": -0.14, "greatest_eV": {"here": 0.78, "at_the_same_sites_in_the_perfect_film": 0.83}, "number_over_+0.8_eV": {"here": 0, "at_the_same_sites_in_the_perfect_film": 1}}, "rough_addition_to_the_shifts_beside_the_defect_if_it_were_alone,_with_no_background_or_free_carriers,_as_a_point_charge_in_the_film's_calculated_static_permittivity_eV": -0.18, "mean_seconds_for_one_hole_on_16_vCPUs,_with_the_last_two_starting_from_r²SCAN's_orbitals": {"the start in PBEsol": 220, "r²SCAN": 520, "LAK": 501, "HSE06": 1952}, "run_times": ["r²SCAN ground state, with core levels and field gradients, in VASP, 2 runs (162 to 163 atoms): 647 to 1,362 s each on 16 vCPUs (AMD EPYC).", "single points with a core hole in r²SCAN, then LAK, then HSE06, in VASP, 2 runs (163 atoms): 1,985 to 4,405 s each on 16 vCPUs (AMD EPYC, Intel Xeon).", "LAK ground state, with core levels and field gradients, in VASP (163 atoms): 1,383 s on 16 vCPUs (AMD EPYC).", "HSE06 ground state, with core levels and field gradients, in VASP (163 atoms): 1,798 s on 16 vCPUs (AMD EPYC)."]}